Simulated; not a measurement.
{"material": "P6₃/mmc Sm(0001) on Fm-3m TaC(100)", "family": "joints between two conductors", "design": {"substrate": "TaC", "film": "Sm", "fit": 1}, "method": "One abrupt interface between two stoichiometric slabs in vacuum, at 0 K, with the film strained to the substrate. Indices are on the axes of each space group's standard setting. Each crystal was relaxed beforehand in r²SCAN+rVV10 in VASP. The learned potential PET-MAD ranked its faces and endings, and with D3 chose the arrangement, and but for magnetic metals and some other magnets set the film's thinning and inner displacements and each slab's far face, which DFT holds as they are. r²SCAN+rVV10 in our DFT code (PAW, 480 eV, dipole correction) relaxed up to 6 Å on each side of the interface, and the same atoms of each slab alone, for up to three pairs of endings. The values are those of the pair with the highest work of separation less the cost of its two cuts, which is the potential's less what the bare slabs gain in DFT.", "check_against_measurements": {"summary": "The works were compared with published values for 30 pairs. The 6 pairs of solid elements, whose values rest on estimated surface energies, were 0.27 J/m² off (root mean square), but the 24 of a metal on a carbide, nitride or boride, mostly measured as liquid drops and then raised by 28% (the median by which the solid metals' calculated surface energies exceed their liquids' measured surface tensions), were 1.3 J/m² too high on average, and their differences hardly beat predicting none (1.15 against 1.26 J/m²). The work functions of 41 faces, nearly all of elements, were 0.31 eV off, and 0.11 eV too low on average. Works between other compounds, and the distance, are unchecked. About a fifth of the library was added after this comparison: most of its magnets, ordered alloys and semimetals, every crystal of over 24 atoms, and those with Pr, Nd or a noble gas.", "properties": {"work of separation": {"bar": "missed, with an error in a change of 1.18 J/m², against a bar of 0.45 and 1.44 for predicting no change", "least_change_taken_as_resolved": "1.45 J/m²"}, "contact potential": {"bar": "missed, with an error in a change of 0.41 eV, against a bar of 0.30 and 0.82 for predicting no change", "least_change_taken_as_resolved": "0.45 eV"}}}, "warnings": ["The 4f electrons of Sm are held in the core, as for a trivalent atom, by pslibrary's PAW files with an added f projector that was set by agreement with VASP.", "Nothing tests how far the two crystals would react in time, or whether this interface could be grown. Other faces, endings or oxygen contents can give very different values."], "caution": "Some of these results are doubtful; see the notes after them.", "substrate": {"formula": "TaC", "space_group": "Fm-3m", "lattice_lengths_A": [4.455, 4.455, 4.455], "face": "(100)", "cells_in_the_ending": 1, "outer_planes_before_relaxing": "TaC, TaC at 2.2 Å", "on_the_relaxed_bare_face": "each element's outermost atom lies at a depth of 0.0 Å for C and 0.2 Å for Ta", "bare_work_function_eV": 3.63}, "film": {"formula": "Sm", "space_group": "P6_3/mmc", "lattice_lengths_A": [3.631, 3.631, 11.685], "face": "(0001)", "cells_in_the_ending": 1, "outer_planes_before_relaxing": "Sm, Sm at 2.9 Å", "note": "The lattice lengths are the unstrained crystal's, and the bare levels the strained film's.", "bare_work_function_eV": 3.37}, "fit": "7 cells of Sm(0001) on 8 of TaC(100), with [1-100] along [011], in 79.4 Å² and 124 atoms; the film is strained by +0.2% and −0.9% in the plane and +0.2% along its normal", "values": {"work_of_separation_J_per_m2": 2.85, "shortest_distance_across_A": 2.51, "contact_potential_eV": -0.25}, "standard_errors": {}, "definitions": {"work_of_separation_J_per_m2": "The energy to part the interface into two relaxed slabs, with the film still strained.", "shortest_distance_across_A": "The shortest distance between an atom of the substrate and one of the film.", "contact_potential_eV": "The film's work function less the substrate's, on the bare faces that join."}, "search": ["the learned potential PET-MAD, with D3's dispersion, relaxed 32 placings, and has a work of separation of 2.83 J/m² for this one", "TaC ends, before relaxing and in one cell of its face, in TaC, TaC at 2.2 Å", "Sm ends, before relaxing and in one cell of its face, in Sm, Sm at 2.9 Å", "the potential has no spin, and was given Y in place of Sm"], "other_endings": [], "bonding": "shortest distance across 2.51 Å (Sm–C, the film's atom first); contacts within 1.17 times their covalent radii and 0.7 Å of both atoms' shortest: Sm–C 10.1 per nm² at 2.51–2.89 Å, Sm–Ta 7.6 per nm² at 3.19–3.25 Å", "structure": {"cell_A": [[-6.301, 0.0, 0.0], [-3.15, -12.602, 0.0], [0.0, 0.0, 35.84]], "symbols": "Ta C Ta C Ta C Ta C Ta C Ta C Ta C Ta C Ta C Ta C Ta C Ta C Ta C Ta C Ta C Ta C Ta C Ta C Ta C Ta C Ta C Ta C Ta C Ta C Ta C Ta C Ta C Ta C Ta C Ta C Ta C Ta C Ta C Ta C Ta C Ta C Ta C Ta C Ta C Ta C Ta C Ta C Ta C Ta C Ta C Ta C Ta C Ta C Sm Sm Sm Sm Sm Sm Sm Sm Sm Sm Sm Sm Sm Sm Sm Sm Sm Sm Sm Sm Sm Sm Sm Sm Sm Sm Sm Sm", "substrate_atoms": 96, "positions_from_the_learned_potential_A": [[-4.72, -7.87, 6.98], [-6.3, -6.3, 6.76], [-6.3, -9.45, 9.12], [-4.72, -7.88, 9.04], [-4.73, -7.88, 11.29], [-3.15, -9.45, 11.29], [-6.3, -9.45, 13.5], [-4.73, -7.88, 13.51], [-4.72, -7.87, 15.76], [-6.3, -9.46, 15.73], [-6.28, -9.46, 17.83], [-4.73, -7.87, 18.0], [-4.72, -4.72, 6.98], [-6.3, -3.15, 6.76], [-6.3, -6.3, 9.12], [-4.72, -4.73, 9.04], [-4.73, -4.73, 11.29], [-3.15, -6.3, 11.29], [-6.3, -6.3, 13.5], [-4.73, -4.73, 13.52], [-4.72, -4.71, 15.76], [-6.3, -6.31, 15.74], [-6.3, -6.3, 17.84], [-4.72, -4.71, 18.04], [-4.72, -1.57, 6.98], [-9.45, -12.6, 6.76], [-6.3, -3.15, 9.12], [-4.72, -1.57, 9.04], [-4.73, -1.58, 11.29], [-3.15, -3.15, 11.29], [-6.3, -3.16, 13.5], [-4.73, -1.58, 13.53], [-4.72, -1.57, 15.76], [-6.3, -3.15, 15.73], [-6.32, -3.14, 17.83], [-4.73, -1.57, 18.16], [-7.87, -7.87, 6.98], [-3.15, -6.3, 6.76], [-3.15, -9.45, 9.12], [-7.88, -7.88, 9.04], [-7.88, -7.88, 11.29], [-6.3, -9.45, 11.29], [-3.15, -9.45, 13.5], [-7.88, -7.88, 13.52], [-7.87, -7.9, 15.76], [-3.15, -9.46, 15.73], [-3.17, -9.46, 17.83], [-7.88, -7.9, 18.05], [-1.57, -4.72, 6.98], [-3.15, -3.15, 6.76], [-3.15, -6.3, 9.12], [-1.57, -4.73, 9.04], [-1.58, -4.73, 11.29], [-6.3, -6.3, 11.29], [-3.15, -6.3, 13.5], [-1.58, -4.73, 13.51], [-1.57, -4.74, 15.75], [-3.15, -6.31, 15.74], [-3.15, -6.31, 17.84], [-1.57, -4.74, 18.0], [-1.57, -1.57, 6.98], [-6.3, -12.6, 6.76], [-3.15, -3.15, 9.12], [-1.57, -1.57, 9.04], [-1.58, -1.58, 11.29], [-6.3, -3.15, 11.29], [-3.15, -3.16, 13.5], [-1.58, -1.58, 13.51], [-1.58, -1.58, 15.74], [-3.15, -3.15, 15.73], [-3.13, -3.15, 17.83], [-1.57, -1.58, 18.0], [-4.72, -11.02, 6.98], [-6.3, -9.45, 6.76], [-3.15, -0.0, 9.12], [-4.72, -11.03, 9.04], [-4.73, -11.03, 11.29], [-0.0, 0.0, 11.29], [-3.15, -0.0, 13.5], [-4.73, -11.03, 13.51], [-4.73, -11.03, 15.74], [-3.15, -0.0, 15.72], [-3.13, -0.0, 17.83], [-4.72, -11.03, 18.0], [-7.87, -11.02, 6.98], [-3.15, -9.45, 6.76], [-6.3, -0.0, 9.12], [-7.88, -11.03, 9.04], [-7.88, -11.03, 11.29], [-3.15, 0.0, 11.29], [-6.3, -0.0, 13.5], [-7.88, -11.03, 13.53], [-7.87, -11.04, 15.76], [-0.0, -0.0, 15.72], [-0.03, -0.0, 17.82], [-7.88, -11.04, 18.17], [-3.69, -1.81, 29.08], [-1.6, -1.8, 26.29], [-2.67, -3.56, 23.39], [-1.6, -1.7, 20.45], [-6.84, -3.61, 29.08], [-4.75, -3.6, 26.29], [-5.83, -5.46, 23.36], [-4.73, -3.87, 20.44], [-6.84, -7.21, 29.08], [-4.75, -7.2, 26.29], [-5.82, -9.05, 23.39], [-4.74, -7.51, 20.43], [-3.69, -5.41, 29.08], [-1.6, -5.4, 26.29], [-2.68, -7.15, 23.36], [-1.59, -5.12, 20.43], [-6.84, -10.81, 29.08], [-4.75, -10.8, 26.29], [-5.8, -12.6, 23.41], [-4.74, -10.93, 20.44], [-3.69, -9.01, 29.08], [-7.9, -9.0, 26.29], [-8.97, -10.77, 23.34], [-7.88, -8.77, 20.45], [-0.54, -0.01, 29.08], [-4.75, -0.0, 26.29], [-5.82, -1.83, 23.34], [-4.73, -0.01, 20.48]], "relaxed_positions_A": [[-4.72, -7.87, 6.98], [-6.3, -6.3, 6.76], [-6.3, -9.45, 9.12], [-4.72, -7.88, 9.04], [-4.73, -7.88, 11.29], [-3.15, -9.45, 11.29], [-6.3, -9.45, 13.53], [-4.73, -7.87, 13.5], [-4.72, -7.88, 15.73], [-6.3, -9.45, 15.74], [-6.3, -9.46, 17.84], [-4.72, -7.87, 18.02], [-4.72, -4.72, 6.98], [-6.3, -3.15, 6.76], [-6.3, -6.3, 9.12], [-4.72, -4.73, 9.04], [-4.73, -4.73, 11.29], [-3.15, -6.3, 11.29], [-6.3, -6.3, 13.53], [-4.73, -4.73, 13.5], [-4.72, -4.73, 15.74], [-6.3, -6.3, 15.74], [-6.3, -6.3, 17.85], [-4.73, -4.71, 18.07], [-4.72, -1.57, 6.98], [-9.45, -12.6, 6.76], [-6.3, -3.15, 9.12], [-4.72, -1.57, 9.04], [-4.73, -1.58, 11.29], [-3.15, -3.15, 11.29], [-6.3, -3.16, 13.53], [-4.73, -1.58, 13.51], [-4.73, -1.57, 15.72], [-6.3, -3.15, 15.74], [-6.3, -3.14, 17.84], [-4.73, -1.57, 18.17], [-7.87, -7.87, 6.98], [-3.15, -6.3, 6.76], [-3.15, -9.45, 9.12], [-7.88, -7.88, 9.04], [-7.88, -7.88, 11.29], [-6.3, -9.45, 11.29], [-3.15, -9.45, 13.53], [-7.88, -7.88, 13.5], [-7.88, -7.88, 15.74], [-3.15, -9.45, 15.74], [-3.15, -9.47, 17.84], [-7.88, -7.89, 18.07], [-1.57, -4.72, 6.98], [-3.15, -3.15, 6.76], [-3.15, -6.3, 9.12], [-1.57, -4.73, 9.04], [-1.58, -4.73, 11.29], [-6.3, -6.3, 11.29], [-3.15, -6.3, 13.53], [-1.58, -4.73, 13.5], [-1.57, -4.72, 15.73], [-3.15, -6.3, 15.74], [-3.15, -6.3, 17.85], [-1.57, -4.73, 18.02], [-1.57, -1.57, 6.98], [-6.3, -12.6, 6.76], [-3.15, -3.15, 9.12], [-1.57, -1.57, 9.04], [-1.58, -1.58, 11.29], [-6.3, -3.15, 11.29], [-3.15, -3.15, 13.53], [-1.57, -1.58, 13.49], [-1.58, -1.57, 15.71], [-3.15, -3.15, 15.74], [-3.15, -3.14, 17.84], [-1.58, -1.58, 18.0], [-4.72, -11.02, 6.98], [-6.3, -9.45, 6.76], [-3.15, -0.0, 9.12], [-4.72, -11.03, 9.04], [-4.73, -11.03, 11.29], [0.0, 0.0, 11.29], [-3.15, 0.0, 13.53], [-4.73, -11.02, 13.49], [-4.72, -11.03, 15.71], [-3.15, 0.0, 15.73], [-3.15, 0.0, 17.83], [-4.73, -11.02, 18.0], [-7.87, -11.02, 6.98], [-3.15, -9.45, 6.76], [-6.3, -0.0, 9.12], [-7.88, -11.03, 9.04], [-7.88, -11.03, 11.29], [-3.15, 0.0, 11.29], [-6.3, -0.0, 13.54], [-7.88, -11.03, 13.51], [-7.88, -11.03, 15.72], [-0.0, 0.0, 15.73], [-0.0, -0.0, 17.82], [-7.88, -11.03, 18.18], [-3.74, -1.81, 29.29], [-1.65, -1.8, 26.5], [-2.74, -3.56, 23.6], [-1.59, -1.69, 20.51], [-6.89, -3.61, 29.29], [-4.8, -3.6, 26.5], [-5.91, -5.48, 23.57], [-4.69, -3.91, 20.56], [-6.89, -7.21, 29.29], [-4.8, -7.2, 26.5], [-5.89, -9.05, 23.59], [-4.69, -7.5, 20.53], [-3.74, -5.41, 29.29], [-1.65, -5.4, 26.5], [-2.76, -7.13, 23.57], [-1.54, -5.12, 20.54], [-6.89, -10.81, 29.29], [-4.8, -10.8, 26.5], [-5.87, -12.6, 23.61], [-4.73, -10.92, 20.51], [-3.74, -9.01, 29.29], [-7.95, -9.0, 26.5], [-9.02, -10.77, 23.54], [-7.84, -8.71, 20.56], [-0.59, -0.01, 29.29], [-4.8, 0.0, 26.5], [-5.87, -1.84, 23.54], [-4.73, -0.01, 20.6]], "largest_force_eV_per_A": 0.076}, "notes_on_the_results": {"known_limit": "Where our DFT code holds a lanthanide's 4f shell in the core, it uses pslibrary's PAW files with an added f projector. That projector was set by agreement with VASP, so a repeat in VASP isn't wholly independent. "}, "run_times": ["structure search with the learned potential PET-MAD and D3 (124 atoms): 106 s on 16 vCPUs (Intel Xeon).", "r²SCAN+rVV10 relaxation of a slab in our DFT code, 2 runs (96 to 124 atoms): 67 to 635 s each on 16 vCPUs (AMD EPYC, Intel Xeon).", "r²SCAN+rVV10 single point of a slab in our DFT code, 2 runs (96 to 124 atoms): 60 to 511 s each on 16 vCPUs (Intel Xeon).", "r²SCAN+rVV10 relaxation of a slab in our DFT code (28 atoms): 329 s on 16 vCPUs (Intel Xeon).", "r²SCAN+rVV10 single point of a slab in our DFT code (28 atoms): 184 s on 16 vCPUs (Intel Xeon)."]}